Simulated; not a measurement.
{"formula": "Sc2GeSe4", "space_group": "Fd-3m", "property": "point defect", "of": {"defect": "Sc vacancy"}, "method": {"name": "HSE06 supercell at one k-point, with the atoms held where r²SCAN+rVV10 left them after a search in PBEsol, and corrected for its size", "program": "VASP 6.6.1, with our DFT code for the band gap and the permittivities, our DFT code for the step to the valence-band top, and pydefect 0.10.1 for the correction", "known_error": "This sort of defect wasn't checked systematically, but donors' levels deeper than 0.1 eV were 0.3 eV from measured ones on average, and anion vacancies' 0.5 eV. Any check of this hybrid's levels against measurement, here or in the notes, used r²SCAN's step from the supercell's highest filled level to the valence-band top. None was repeated with the hybrid's own step, which is used here. That step is calculated in our DFT code, and is taken to be the same in VASP."}, "notes": ["Charges from +1 to −3 were calculated, in a supercell of 56 atoms whose images lie 11.3 Å apart. There, at one mean-value k-point, away from Γ, VASP relaxed 20 defect structures with PBEsol, and then, with r²SCAN+rVV10, the best at each charge that the defect held. A relaxation stops, often at its first step in the second functional, once it is predicted to gain under 4 meV more in the first or 8 meV in the second, and that gain is counted. One that runs out of steps may have up to 50 meV left. The size correction (after Kumagai and Oba) uses a static permittivity of 21.", "At a charge of −1 or above, the vacancy's holes can bond the anions around it in many ways. So further starting structures brought those anions together, or moved one towards the empty site. The most promising new structures, if any, were also relaxed in r²SCAN+rVV10, and count where it finds them clearly lower. A still lower one isn't ruled out.", "A shallow level's depth isn't the hybrid's own, since the model takes its mass and permittivity from the study in r²SCAN."], "caution": "The crystal's structure or ground state is in some doubt; see the notes after the results.", "structure": {"origin_choice": 2, "cell": {"a": 11.253}, "sites": [["Sc", "16c", 0, 0, 0], ["Ge", "8b", 0.375, 0.375, 0.375], ["Se", "32e", 0.2402, 0.2402, 0.2402]], "relaxed_in": "r²SCAN+rVV10", "starting_structure": "a calculated one from the Open Quantum Materials Database"}, "values": {"host_band_gap_eV": 1.25, "stable_charges": [0, -1, -3], "further_charges_may_be_stable": true, "transition_levels": [{"charges": "0/-1", "above_valence_band_eV": 0.01, "below_conduction_band_eV": 1.23, "kind": "shallow acceptor"}, {"charges": "-1/-3", "above_valence_band_eV": 0.4, "below_conduction_band_eV": 0.84}]}, "ground_state": {"method": "r²SCAN+rVV10", "program": "our DFT code", "energy_above_hull_meV_per_atom": 88, "magnetic_order": "none"}, "notes_on_the_results": {"notes": ["VASP then ran HSE06 on two of the defect's structures and on the perfect cell, with the atoms held. Those are the states that were stable in r²SCAN or might become so, and the hybrid hasn't tested any other charge. The valence-band top is the perfect cell's highest level, moved by HSE06's own step from its k-point to the true top, and the gap of 1.2 eV is HSE06's by our DFT code. The step from the perfect cell's highest filled level to the valence-band top is 0.24 eV, by two HSE06 runs in our DFT code on r²SCAN+rVV10's structures: the perfect supercell at its one k-point, and the crystal's own cell on a k-mesh. Having only one k-point shifts that level, usually downwards through the exact exchange, and counting the step from it cancels that error.", "A hybrid can put a charge's structures and spins in another order than r²SCAN+rVV10 does, and tends to favour bonds between anions. So any other one that r²SCAN+rVV10 had relaxed was to be repeated too, if by r²SCAN+rVV10's differences of energy it would come within 0.2 eV of being stable in HSE06, within 0.5 eV at a charge that HSE06 hadn't yet run, or within 0.8 eV where it has more such bonds than r²SCAN+rVV10's choice. One such state at a charge of +1 was left out, since r²SCAN+rVV10 holds its carriers only loosely. It may be stable all the same. No other came so near.", "As the Fermi level rises through the gap, the defect's charge goes from 0 to −1, then −3. (0/−1) is shallow: no deeper state of its hole was found, and a hydrogen-like model with a calculated band mass of 0.49 free-electron masses binds it by roughly 0.015 eV. (−1/−3) lies 0.40 eV above the valence-band top and 0.84 eV below the conduction-band bottom. It takes more than one electron at once (negative U), and there the charge −2 lies 0.27 eV higher by a hydrogen-like estimate. No positive state was found to be stable in the gap.", "Counting from the valence-band top, the study from r²SCAN+rVV10's energies, in the same gap, has (0/−1) shallow, about 0.015 eV from the valence-band top by a hydrogen-like model; (−1/−3) at 0.30 eV.", "At a charge of −3, its 6 nearest Se (at first 2.71 Å away) move about 0.05 Å outwards. At a charge of −1, its 6 nearest Se (at first 2.71 Å away) move by up to 0.1 Å outwards and 0.1 Å inwards.", "The remaining notes are on the crystal's structure and ground state.", "Another structure of this formula, one built by analogy in space group Pnma, lies 16 meV per atom below the crystal.", "At its size, the gap in r²SCAN+rVV10 is typically 20 to 40% too narrow, by our tests, and can be under half the real one."]}, "run_times": {"this_property": ["Our DFT code, r²SCAN single point, 2 runs (14 atoms): 8 s (3×3×3 k-mesh) and 10 s (5×5×5 k-mesh) on 4 vCPUs (AMD EPYC).", "Our DFT code, r²SCAN single point with band energies, 3 runs (14 atoms, 4×4×4 k-mesh): from 12 s (bands at 15 k-points) to 16 s (bands at 33 k-points) on 4 vCPUs (AMD EPYC), summing to 42 s.", "Our DFT code, HSE06 single point with band energies (14 atoms, 4×4×4 k-mesh, bands at 2 k-points): 1.9 min on 16 vCPUs (AMD EPYC).", "Our DFT code, r²SCAN single point with band energies (14 atoms, 4×4×4 k-mesh, bands at 4 k-points): 9 s on 4 vCPUs (AMD EPYC).", "Our DFT code, r²SCAN DFPT Γ-point phonons, permittivity and Born charges with their ground state (14 atoms, 4×4×4 k-mesh, 6×6×6 k-mesh for the density and further k-points of its own for the field's response): 73 s on 16 vCPUs (AMD EPYC).", "pydefect, finite-size charge corrections, 23 runs: 2 to 3 s each on 4 vCPUs, summing to 52 s.", "Our DFT code, HSE06 single point of the perfect supercell for the step to the valence-band top (56 atoms, 1 k-point): 53 s on 16 vCPUs (Intel Xeon).", "Our DFT code, HSE06 single point with band edges for the step to the valence-band top (14 atoms, 80 k-points): 3.1 min on 16 vCPUs (Intel Xeon).", "Its runs, timed or not, include those on the perfect crystal, and the semilocal search for the defect's structures."]}}